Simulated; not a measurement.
{"material": "amorphous Sc₀.₈Hf₀.₂O₁.₆ on 4H-SiC", "family": "amorphous insulators on GaN and silicon carbide", "design": {"channel": "4H-SiC", "host": "Sc", "guest": "Hf", "share": 0.2, "nitrogen": 0}, "what": "one cell of amorphous Sc₀.₈Hf₀.₂O₁.₆", "formula": "Hf8Sc32O64", "method": "Quenched from the melt with the learned potential PET-MAD, which also gave the vibrations, and relaxed with its cell in r²SCAN (our DFT code). The gap with vibrations is from one snapshot, so its difference from the gap at rest is noisy. A gap is at Γ. It passes over one filled level for every 20 anions, and up to as many empty ones that are spread over fewer than ten atoms. Our DFT code is version 0.2.0, and VASP is version 6.6.1, in our patched build r10. PET-MAD gives forces in two ways, as the gradient of its energy and by a quicker direct prediction, which needn't agree with it. This cell was quenched with the gradient, and the glasses in the method's own check against measurements with the direct forces. The optical permittivity is from r²SCAN in VASP.", "check_against_measurements": {"summary": "Barriers for holes were compared with 18 photoemission values from three groups, mostly of simple oxides on GaN. A change of insulator within one group's values was 0.63 eV off, against 1.03 eV for predicting no change, but among the metal oxides alone it was hardly better than predicting no change. Barriers for electrons failed the same check (1.6 eV off, no better than no change), and oxynitrides, the interface's own dipole and the other properties are unchecked.", "properties": {"barrier for holes": {"bar": "missed, with an error in a change of 0.63 eV, where 0.5 was allowed and predicting no change gives 1.03", "least_change_taken_as_resolved": "0.65 eV"}}, "failed": {"barrier for electrons": "an error in a change of 1.63 eV, against a bar of 0.50 and 1.60 for predicting no change"}}, "known_limit": "Against 12 measured cases on GaN and SiC, ten of this method's conduction edges were within about 0.8 eV, as often high as low. MgO's was about 3 eV too low, and that of an oxide of Al and Ti 1.5 eV too high. So a change in the barrier for electrons between insulators was no better than predicting none.", "caveats": ["By our own rule, a cell is partly crystallised if its cations' strongest Bragg peak is over half a perfect crystal's. Glassy ones have 0.15 to 0.4 of it, and some lie between.", "The hybrid's gaps of these glasses can miss those of real films by about 2 eV either way. Silica's is 9.9 eV against a measured 8.9 (Afanas'ev and Stesmans, 2000), and MgO's barriers on GaN are 2.3 eV for holes and 0.1 for electrons, against a measured 1.2 and 2.8 (Supardan and colleagues, 2019)."], "quench_ps": 14.1, "partly_crystallised": false, "density_g_cm3": 5.009, "optical_permittivity_zz": 4.331, "gap_ev": {"r2scan": 4.328, "hse06": 5.485, "dielectric_dependent_pbe0": 6.06, "dielectric_dependent_pbe0_with_vibrations": 5.634}, "cations": {"Hf": {"anions_around": 6.25, "median_bond_angstrom": 2.092}, "Sc": {"anions_around": 6.156, "median_bond_angstrom": 2.137}}, "largest_force_left_ev_angstrom": 0.048, "structure_from_learned_potential": {"lattice_angstrom": [[10.903, 0.0, 0.0], [0.0, 10.903, 0.0], [0.0, 0.0, 10.903]], "sites_fractional": [["O", 0.5372, 0.3823, 0.9566], ["Sc", 0.6218, 0.2397, 0.5733], ["Sc", 0.5605, 0.4967, 0.2885], ["O", 0.0148, 0.3919, 0.7165], ["Hf", 0.0181, 0.0109, 0.6975], ["O", 0.2313, 0.8008, 0.9822], ["O", 0.891, 0.883, 0.6504], ["Hf", 0.6068, 0.8775, 0.9842], ["O", 0.6373, 0.9372, 0.8147], ["O", 0.2378, 0.1996, 0.4314], ["Sc", 0.0913, 0.5574, 0.6251], ["O", 0.4846, 0.0783, 0.2798], ["O", 0.3787, 0.8425, 0.7461], ["O", 0.668, 0.5657, 0.4552], ["Sc", 0.6014, 0.575, 0.9449], ["Sc", 0.1299, 0.895, 0.1223], ["O", 0.9795, 0.791, 0.0649], ["O", 0.5225, 0.1675, 0.7413], ["Sc", 0.1579, 0.2874, 0.8162], ["O", 0.4858, 0.6762, 0.3093], ["O", 0.7691, 0.4846, 0.9811], ["Sc", 0.4276, 0.2451, 0.3143], ["O", 0.1932, 0.4739, 0.4887], ["Sc", 0.8027, 0.9701, 0.4958], ["O", 0.9565, 0.6509, 0.7566], ["O", 0.7399, 0.5028, 0.2247], ["O", 0.2314, 0.6772, 0.2332], ["O", 0.1873, 0.1095, 0.7597], ["O", 0.0633, 0.1793, 0.2777], ["O", 0.9023, 0.0848, 0.8174], ["Sc", 0.1254, 0.556, 0.1266], ["Sc", 0.3017, 0.6311, 0.4077], ["Sc", 0.2761, 0.9606, 0.8711], ["O", 0.2938, 0.5648, 0.0246], ["O", 0.5523, 0.3278, 0.2059], ["O", 0.1568, 0.9883, 0.5523], ["O", 0.0308, 0.8839, 0.2986], ["Sc", 0.1419, 0.3435, 0.3589], ["O", 0.4805, 0.7334, 0.9693], ["Sc", 0.8905, 0.1494, 0.9969], ["Sc", 0.7063, 0.1216, 0.7959], ["O", 0.7433, 0.9799, 0.0574], ["O", 0.8211, 0.0287, 0.3221], ["O", 0.9953, 0.0331, 0.0992], ["O", 0.2188, 0.0423, 0.029], ["Sc", 0.9014, 0.2887, 0.5896], ["Hf", 0.8647, 0.9176, 0.1768], ["O", 0.4094, 0.5871, 0.555], ["Sc", 0.0006, 0.7202, 0.3844], ["Sc", 0.8778, 0.2055, 0.3195], ["Hf", 0.8291, 0.705, 0.6331], ["O", 0.4558, 0.2361, 0.4945], ["Sc", 0.8358, 0.4816, 0.3812], ["Sc", 0.3434, 0.6738, 0.8553], ["O", 0.4752, 0.8698, 0.1649], ["Sc", 0.4538, 0.3232, 0.8018], ["O", 0.6066, 0.8912, 0.4468], ["O", 0.3313, 0.2213, 0.1511], ["Sc", 0.3875, 0.3946, 0.0677], ["Sc", 0.3684, 0.4041, 0.5364], ["O", 0.0019, 0.5662, 0.9821], ["O", 0.923, 0.581, 0.5232], ["O", 0.1184, 0.8778, 0.7798], ["O", 0.3327, 0.8031, 0.4494], ["Sc", 0.1338, 0.0369, 0.3744], ["Sc", 0.4434, 0.9202, 0.3675], ["O", 0.7242, 0.2121, 0.9493], ["O", 0.974, 0.5863, 0.2588], ["Hf", 0.3854, 0.0405, 0.1257], ["O", 0.5101, 0.5497, 0.1163], ["O", 0.5375, 0.3945, 0.6386], ["Sc", 0.1408, 0.2067, 0.1049], ["Hf", 0.3975, 0.6968, 0.1375], ["Sc", 0.8878, 0.4902, 0.8382], ["Hf", 0.574, 0.5732, 0.6356], ["Sc", 0.2471, 0.8344, 0.6032], ["Sc", 0.6927, 0.3395, 0.0789], ["O", 0.7148, 0.7206, 0.9848], ["O", 0.1923, 0.6323, 0.7649], ["O", 0.1328, 0.7076, 0.5142], ["O", 0.94, 0.1113, 0.5437], ["Sc", 0.6658, 0.7378, 0.3687], ["O", 0.7424, 0.5587, 0.7302], ["O", 0.4825, 0.5667, 0.7986], ["Sc", 0.0667, 0.7263, 0.8881], ["O", 0.4479, 0.9972, 0.9597], ["O", 0.408, 0.9926, 0.5555], ["O", 0.3013, 0.3186, 0.9219], ["O", 0.9701, 0.3533, 0.417], ["Hf", 0.5507, 0.9197, 0.6483], ["O", 0.6395, 0.7538, 0.6359], ["O", 0.7547, 0.3006, 0.4463], ["O", 0.8313, 0.7826, 0.4542], ["O", 0.2955, 0.314, 0.6801], ["Sc", 0.3069, 0.1402, 0.5935], ["O", 0.7724, 0.763, 0.2219], ["O", 0.7623, 0.274, 0.6969], ["Sc", 0.8413, 0.6272, 0.1018], ["O", 0.6783, 0.0531, 0.6028], ["O", 0.0414, 0.2581, 0.9615], ["O", 0.8403, 0.2548, 0.155], ["O", 0.3857, 0.4361, 0.3474], ["O", 0.2596, 0.9701, 0.2537], ["O", 0.1621, 0.3897, 0.1798]]}, "structure_after_r2scan": {"lattice_angstrom": [[10.679, -0.181, 0.324], [-0.181, 11.158, 0.008], [0.324, 0.008, 10.836]], "sites_fractional": [["O", 0.5321, 0.3841, 0.9543], ["Sc", 0.6213, 0.2331, 0.5742], ["Sc", 0.5607, 0.4968, 0.2851], ["O", 0.0115, 0.398, 0.7178], ["Hf", 0.0193, 0.0134, 0.6968], ["O", 0.2248, 0.8068, 0.9789], ["O", 0.8938, 0.883, 0.6494], ["Hf", 0.6104, 0.8725, 0.9794], ["O", 0.6391, 0.9285, 0.8056], ["O", 0.2369, 0.2005, 0.4359], ["Sc", 0.0884, 0.5612, 0.6231], ["O", 0.4945, 0.079, 0.2746], ["O", 0.3803, 0.848, 0.7466], ["O", 0.6667, 0.5559, 0.4515], ["Sc", 0.6024, 0.5737, 0.9353], ["Sc", 0.1262, 0.9031, 0.1253], ["O", 0.9744, 0.7927, 0.07], ["O", 0.5127, 0.1683, 0.7452], ["Sc", 0.1486, 0.2878, 0.815], ["O", 0.4855, 0.6703, 0.3105], ["O", 0.7656, 0.4872, 0.9806], ["Sc", 0.432, 0.2399, 0.3129], ["O", 0.1929, 0.4739, 0.4929], ["Sc", 0.8086, 0.9682, 0.4949], ["O", 0.9558, 0.6578, 0.7574], ["O", 0.7448, 0.4968, 0.2226], ["O", 0.2305, 0.6731, 0.2429], ["O", 0.183, 0.1132, 0.7578], ["O", 0.0718, 0.1831, 0.2715], ["O", 0.8945, 0.0854, 0.8141], ["Sc", 0.1239, 0.5573, 0.1253], ["Sc", 0.307, 0.6352, 0.4168], ["Sc", 0.2808, 0.9636, 0.8719], ["O", 0.2928, 0.5732, 0.0226], ["O", 0.5553, 0.3318, 0.205], ["O", 0.1642, 0.981, 0.5512], ["O", 0.0259, 0.8877, 0.2998], ["Sc", 0.1579, 0.345, 0.3522], ["O", 0.4828, 0.7313, 0.9658], ["Sc", 0.8795, 0.1379, 0.9993], ["Sc", 0.6981, 0.1183, 0.7954], ["O", 0.7437, 0.9752, 0.0581], ["O", 0.824, 0.0328, 0.3231], ["O", 0.991, 0.029, 0.0974], ["O", 0.2248, 0.0449, 0.0317], ["Sc", 0.9076, 0.2868, 0.5845], ["Hf", 0.856, 0.9146, 0.1819], ["O", 0.4148, 0.5746, 0.5506], ["Sc", 0.0083, 0.7219, 0.3789], ["Sc", 0.8807, 0.2087, 0.3126], ["Hf", 0.8299, 0.7096, 0.6353], ["O", 0.4593, 0.2417, 0.4918], ["Sc", 0.8392, 0.4811, 0.3793], ["Sc", 0.3396, 0.6767, 0.8594], ["O", 0.4736, 0.8677, 0.1645], ["Sc", 0.4476, 0.3223, 0.8051], ["O", 0.6124, 0.8954, 0.4437], ["O", 0.3368, 0.2179, 0.1531], ["Sc", 0.379, 0.3968, 0.0753], ["Sc", 0.3669, 0.4008, 0.5345], ["O", 0.0027, 0.5723, 0.9812], ["O", 0.921, 0.5832, 0.525], ["O", 0.1143, 0.886, 0.7845], ["O", 0.3599, 0.7971, 0.4794], ["Sc", 0.1273, 0.0457, 0.3818], ["Sc", 0.4452, 0.9284, 0.3739], ["O", 0.7123, 0.2021, 0.9532], ["O", 0.9711, 0.5909, 0.2574], ["Hf", 0.391, 0.04, 0.1277], ["O", 0.5087, 0.5489, 0.1151], ["O", 0.5408, 0.3892, 0.6409], ["Sc", 0.1481, 0.2109, 0.093], ["Hf", 0.4016, 0.6953, 0.1422], ["Sc", 0.8877, 0.4989, 0.8373], ["Hf", 0.5738, 0.5634, 0.6361], ["Sc", 0.2354, 0.8235, 0.6189], ["Sc", 0.6935, 0.3373, 0.0731], ["O", 0.7194, 0.7197, 0.9818], ["O", 0.1965, 0.6569, 0.7487], ["O", 0.1364, 0.7076, 0.5081], ["O", 0.9545, 0.1113, 0.5377], ["Sc", 0.6603, 0.7334, 0.387], ["O", 0.7338, 0.5665, 0.7418], ["O", 0.4721, 0.5638, 0.7993], ["Sc", 0.0586, 0.738, 0.8929], ["O", 0.454, 0.9907, 0.9594], ["O", 0.4218, 0.0068, 0.5522], ["O", 0.2851, 0.3151, 0.9329], ["O", 0.978, 0.358, 0.409], ["Hf", 0.547, 0.9109, 0.6418], ["O", 0.6367, 0.7465, 0.6199], ["O", 0.7607, 0.2968, 0.4469], ["O", 0.8362, 0.7817, 0.4542], ["O", 0.2942, 0.3146, 0.6836], ["Sc", 0.3101, 0.14, 0.595], ["O", 0.7589, 0.7592, 0.2267], ["O", 0.7614, 0.2686, 0.6946], ["Sc", 0.8351, 0.6292, 0.1041], ["O", 0.6806, 0.0517, 0.6028], ["O", 0.0333, 0.2502, 0.9622], ["O", 0.8363, 0.2524, 0.151], ["O", 0.3753, 0.4239, 0.34], ["O", 0.2604, 0.9704, 0.2613], ["O", 0.1722, 0.3944, 0.1694]]}, "run_times": ["r²SCAN and HSE06 on the channel's crystal in our DFT code (8 atoms): 8 s on 16 vCPUs (Intel Xeon).", "melt and quench of the insulator on the channel with PET-MAD, 10 runs (284 atoms): 806 to 1,730 s each on 16 vCPUs (AMD EPYC, Intel Xeon).", "r²SCAN relaxation of the stack in our DFT code, 10 runs (380 atoms): 198 to 506 s each on 16 vCPUs (AMD EPYC, Intel Xeon).", "melt, quench and vibrations of the glass with PET-MAD, on its energy's gradient, 6 runs (104 atoms): 3,239 to 3,490 s each on 4 vCPUs (AMD EPYC).", "r²SCAN relaxation of the glass in our DFT code, 6 runs (104 atoms): 71 to 275 s each on 16 vCPUs (AMD EPYC, Intel Xeon).", "levels of the glass in our DFT code, once with HSE06 and twice with dielectric-dependent PBE0, 6 runs (104 atoms): 280 to 722 s each on 16 vCPUs (AMD EPYC, Intel Xeon)."]}